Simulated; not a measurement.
{"formula": "NiSi", "space_group": "Pnma", "property": "the elastic constants, and the bulk, shear and Young's moduli", "method": {"name": "small strains, starting from the crystal as relaxed in r²SCAN+D4", "program": "our DFT code", "run_in": "r²SCAN+D4", "as_run": ["Our DFT code strained the relaxed crystal, in r²SCAN+D4."], "in_general": "The cell is strained slightly along each independent direction, its atoms are relaxed, and the elastic constants are read from the stresses, in the ground state's own method and magnetic order. The moduli are Hill's means for a dense polycrystal at 0 K. They say how a perfect crystal gives at first, and nothing of when it yields or breaks. Our DFT code, VASP or ABINIT gives the forces and stresses, and our own scripts fit the constants to them. Outside our DFT code they also relax the atoms, and they correct VASP's stress for its cutoff."}, "notes": ["Our DFT code strained the relaxed crystal, in r²SCAN+D4."], "caution": "Some of these results are doubtful; see the notes after them.", "values": {"bulk_modulus_in_GPa": 185, "shear_modulus_in_GPa": 94, "Young's_modulus_in_GPa": 240}, "structure": {"cell": {"a": 5.088, "b": 3.344, "c": 5.534}, "sites": [["Ni", "4c", 0.0083, 0.25, 0.1883], ["Si", "4c", 0.1782, 0.25, 0.5845]], "relaxed_in": "r²SCAN+D4", "starting_structure": "a measured one from the Crystallography Open Database"}, "notes_on_the_results": {"notes": ["Elastic constants in GPa (atoms relaxed under strains of about 2%, x along a and y in the plane of a and b): C₁₁ = 304, C₁₂ = 180, C₁₃ = 97.0, C₂₂ = 250, C₂₃ = 159, C₃₃ = 255, C₄₄ = 124, C₅₅ = 147, C₆₆ = 146.", "A polycrystal, by Hill's mean: bulk modulus 185 GPa, shear modulus 93.5 GPa, Young's modulus 240 GPa, Poisson's ratio 0.28. The crystal is so anisotropic that the mean is only a rough guide, since Reuss's and Voigt's bounds put the shear modulus between 78.8 and 108 GPa.", "A scan of these strained cells with the program dftd4 found no sharp step in D4."]}, "run_times": {"this_calculation": ["Our DFT code, r²SCAN+D4 relaxation in a fixed cell for the elastic constants, 7 runs (8 atoms, 3,120 k-points): from 62 s (3 steps) to 2.3 min (5 steps) on 16 vCPUs, summing to 10 min.", "dftd4, D4 dispersion coefficients under strain (8 atoms): 1 s on 4 vCPUs (AMD EPYC).", "Together these used 2.7 vCPU-hours."]}}